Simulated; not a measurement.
{"material": "Pnma NiGe(101) on Fm-3m TiN(100)", "family": "joints between two conductors", "design": {"substrate": "TiN", "film": "NiGe", "fit": 1}, "method": "One abrupt interface between two stoichiometric slabs in vacuum, at 0 K, with the film strained to the substrate. Indices are on the axes of each space group's standard setting. Each crystal was relaxed beforehand in r²SCAN+rVV10 in VASP. The learned potential PET-MAD ranked its faces and endings, and with D3 chose the arrangement, and but for magnetic metals and some other magnets set the film's thinning and inner displacements and each slab's far face, which DFT holds as they are. r²SCAN+rVV10 in our DFT code (PAW, 480 eV, dipole correction) relaxed up to 6 Å on each side of the interface, and the same atoms of each slab alone, for up to three pairs of endings. The values are those of the pair with the highest work of separation less the cost of its two cuts, which is the potential's less what the bare slabs gain in DFT.", "check_against_measurements": {"summary": "The works were compared with published values for 30 pairs. The 6 pairs of solid elements, whose values rest on estimated surface energies, were 0.27 J/m² off (root mean square), but the 24 of a metal on a carbide, nitride or boride, mostly measured as liquid drops and then raised by 28% (the median by which the solid metals' calculated surface energies exceed their liquids' measured surface tensions), were 1.3 J/m² too high on average, and their differences hardly beat predicting none (1.15 against 1.26 J/m²). The work functions of 41 faces, nearly all of elements, were 0.31 eV off, and 0.11 eV too low on average. Works between other compounds, and the distance, are unchecked. About a fifth of the library was added after this comparison: most of its magnets, ordered alloys and semimetals, every crystal of over 24 atoms, and those with Pr, Nd or a noble gas.", "properties": {"work of separation": {"bar": "missed, with an error in a change of 1.18 J/m², against a bar of 0.45 and 1.44 for predicting no change", "least_change_taken_as_resolved": "1.45 J/m²"}, "contact potential": {"bar": "missed, with an error in a change of 0.41 eV, against a bar of 0.30 and 0.82 for predicting no change", "least_change_taken_as_resolved": "0.45 eV"}}}, "warnings": ["Nothing tests how far the two crystals would react in time, or whether this interface could be grown. Other faces, endings or oxygen contents can give very different values."], "substrate": {"formula": "TiN", "space_group": "Fm-3m", "lattice_lengths_A": [4.233, 4.233, 4.233], "face": "(100)", "cells_in_the_ending": 1, "outer_planes_before_relaxing": "TiN, TiN at 2.1 Å", "on_the_relaxed_bare_face": "each element's outermost atom lies at a depth of 0.0 Å for N and 0.2 Å for Ti", "bare_work_function_eV": 2.84}, "film": {"formula": "NiGe", "space_group": "Pnma", "lattice_lengths_A": [5.315, 3.426, 5.777], "face": "(101)", "cells_in_the_ending": 1, "outer_planes_before_relaxing": "Ni₂Ge, Ge at 0.8 Å, Ge at 1.6 Å, Ni₂Ge at 2.4 Å", "on_the_relaxed_bare_face": "each element's outermost atom lies at a depth of 0.0 Å for Ge and 0.2 Å for Ni", "note": "The lattice lengths are the unstrained crystal's, and the bare levels the strained film's.", "bare_work_function_eV": 4.75}, "fit": "2 cells of NiGe(101) on 6 of TiN(100), with [010] along [01-3], in 53.7 Å² and 120 atoms; the film is strained by +4.9% and −4.8% in the plane and +0.5% along its normal", "values": {"work_of_separation_J_per_m2": 1.9, "shortest_distance_across_A": 1.96, "contact_potential_eV": 1.91}, "standard_errors": {}, "definitions": {"work_of_separation_J_per_m2": "The energy to part the interface into two relaxed slabs, with the film still strained.", "shortest_distance_across_A": "The shortest distance between an atom of the substrate and one of the film.", "contact_potential_eV": "The film's work function less the substrate's, on the bare faces that join."}, "search": ["the learned potential PET-MAD, with D3's dispersion, relaxed 32 placings of 2 pairs of endings, and has a work of separation of 1.96 J/m² for this one", "TiN ends, before relaxing and in one cell of its face, in TiN, TiN at 2.1 Å", "NiGe ends, before relaxing and in one cell of its face, in Ni₂Ge, Ge at 0.8 Å, Ge at 1.6 Å, Ni₂Ge at 2.4 Å"], "other_endings": ["in the same DFT with NiGe ending in Ge, Ni₂Ge at 0.8 Å, Ni₂Ge at 2.3 Å, which ranks 0.31 J/m² behind: contact potential +2.05 eV and work of separation 1.52 J/m², with a bare work function of 4.89 eV for NiGe and Ge–N nearest across (its joined cell's furthest atom, of Ge, moved 0.76 Å)"], "bonding": "shortest distance across 1.96 Å (Ni–N, the film's atom first); contacts within 1.17 times their covalent radii and 0.7 Å of both atoms' shortest: Ni–N 7.4 per nm² at 1.96–2.14 Å, Ni–Ti 11.2 per nm² at 2.54–2.76 Å, Ge–Ti 11.2 per nm² at 2.68–3.14 Å", "structure": {"cell_A": [[2.993, 5.986, 0.0], [-5.986, 5.986, 0.0], [0.0, 0.0, 36.0]], "symbols": "Ti N Ti N Ti N Ti N Ti N Ti N Ti N Ti N Ti N Ti N Ti N Ti N Ti N Ti N Ti N Ti N Ti N Ti N Ti N Ti N Ti N Ti N Ti N Ti N Ti N Ti N Ti N Ti N Ti N Ti N Ti N Ti N Ti N Ti N Ti N Ti N Ni Ni Ge Ge Ge Ge Ni Ni Ni Ni Ge Ge Ge Ge Ni Ni Ni Ni Ge Ge Ge Ge Ni Ni Ni Ni Ge Ge Ge Ge Ni Ni Ni Ni Ge Ge Ge Ge Ni Ni Ni Ni Ge Ge Ge Ge Ni Ni", "substrate_atoms": 72, "positions_from_the_learned_potential_A": [[-1.5, 4.49, 6.72], [-2.99, 2.99, 6.54], [-0.0, 8.98, 8.72], [-1.5, 4.49, 8.7], [-1.5, 4.49, 10.8], [-0.0, 8.98, 10.83], [-3.0, 3.0, 12.94], [-1.5, 4.49, 12.93], [-1.5, 4.5, 15.04], [-0.0, 8.98, 15.05], [-2.99, 3.02, 17.09], [-1.54, 4.5, 17.19], [-1.5, 7.48, 6.72], [-2.99, 5.99, 6.54], [-3.0, 5.98, 8.72], [-1.5, 7.48, 8.7], [-1.5, 7.48, 10.8], [-2.99, 5.98, 10.83], [-3.0, 5.99, 12.95], [-1.5, 7.48, 12.93], [-1.49, 7.48, 15.05], [-2.99, 5.99, 15.06], [-3.06, 6.0, 17.13], [-1.47, 7.47, 17.16], [-1.5, 10.47, 6.72], [-2.99, 8.98, 6.54], [-3.0, 8.98, 8.72], [-1.5, 10.47, 8.7], [-1.5, 10.47, 10.8], [-2.99, 8.98, 10.83], [-2.99, 8.98, 12.95], [-1.5, 10.47, 12.9], [-1.5, 10.48, 15.02], [-2.99, 8.97, 15.06], [-2.95, 8.98, 17.15], [-1.5, 10.46, 17.07], [-4.49, 7.48, 6.72], [-5.98, 5.99, 6.54], [2.99, 5.98, 8.72], [-4.49, 7.48, 8.7], [-4.49, 7.48, 10.8], [-2.99, 11.97, 10.83], [-5.98, 5.99, 12.94], [-4.49, 7.48, 12.92], [-4.49, 7.49, 15.03], [-5.98, 5.99, 15.05], [-5.95, 5.99, 17.13], [-4.51, 7.5, 17.21], [1.5, 4.49, 6.72], [0.0, 2.99, 6.54], [-0.0, 2.99, 8.72], [1.5, 4.49, 8.7], [1.49, 4.49, 10.8], [-0.0, 2.99, 10.83], [-0.0, 2.99, 12.95], [1.5, 4.49, 12.92], [1.51, 4.49, 15.03], [0.0, 3.0, 15.03], [-0.01, 2.97, 17.07], [1.55, 4.47, 17.15], [1.5, 7.48, 6.72], [0.0, 5.99, 6.54], [-0.0, 5.98, 8.72], [1.5, 7.48, 8.7], [1.49, 7.48, 10.8], [-0.0, 5.98, 10.83], [-0.0, 5.99, 12.95], [1.5, 7.48, 12.9], [1.49, 7.48, 15.01], [0.0, 5.98, 15.07], [0.01, 5.95, 17.15], [-1.48, 1.51, 17.04], [-4.94, 7.33, 29.32], [-0.43, 7.33, 29.29], [-1.15, 2.1, 29.46], [-2.72, 6.55, 28.94], [-3.93, 8.68, 27.8], [-0.98, 4.04, 27.21], [-0.2, 1.84, 27.05], [-1.71, 7.85, 27.06], [-2.21, 2.76, 25.54], [-3.74, 8.76, 25.48], [-2.91, 6.56, 25.43], [0.02, 1.91, 24.76], [-1.23, 4.12, 23.91], [-2.75, 8.47, 23.2], [-1.97, 6.25, 23.17], [1.04, 3.3, 23.11], [-4.03, 7.15, 21.6], [-1.2, 4.09, 21.63], [-0.22, 1.95, 21.54], [-1.79, 6.3, 20.9], [-3.05, 8.57, 19.93], [-0.15, 3.75, 19.63], [0.71, 1.63, 19.24], [-1.05, 7.52, 19.07], [-3.44, 10.32, 29.32], [-1.93, 4.34, 29.29], [0.34, 5.09, 29.46], [-1.23, 9.54, 28.94], [-5.43, 5.69, 27.8], [0.52, 7.03, 27.21], [1.29, 4.83, 27.05], [-3.21, 4.86, 27.06], [-0.72, 5.76, 25.54], [-5.23, 5.77, 25.48], [-1.42, 9.55, 25.43], [1.52, 4.9, 24.76], [0.27, 7.13, 23.88], [-4.26, 5.42, 23.25], [-0.45, 9.23, 23.05], [2.53, 6.22, 23.11], [-2.51, 10.23, 21.52], [0.46, 7.25, 21.58], [1.23, 5.01, 21.46], [-0.35, 9.27, 20.6], [-4.42, 5.54, 19.82], [1.33, 6.88, 19.36], [1.95, 4.6, 19.1], [-2.13, 4.8, 19.15]], "relaxed_positions_A": [[-1.5, 4.49, 6.72], [-2.99, 2.99, 6.54], [-0.0, 8.98, 8.72], [-1.5, 4.49, 8.7], [-1.5, 4.49, 10.8], [-0.0, 8.98, 10.83], [-3.0, 3.0, 12.95], [-1.5, 4.49, 12.92], [-1.5, 4.5, 15.04], [-0.01, 8.99, 15.07], [-3.01, 3.03, 17.11], [-1.55, 4.51, 17.21], [-1.5, 7.48, 6.72], [-2.99, 5.99, 6.54], [-3.0, 5.98, 8.72], [-1.5, 7.48, 8.7], [-1.5, 7.48, 10.8], [-2.99, 5.98, 10.83], [-3.0, 6.0, 12.94], [-1.5, 7.48, 12.93], [-1.5, 7.49, 15.05], [-3.0, 6.0, 15.09], [-3.05, 6.02, 17.18], [-1.48, 7.49, 17.18], [-1.5, 10.47, 6.72], [-2.99, 8.98, 6.54], [-3.0, 8.98, 8.72], [-1.5, 10.47, 8.7], [-1.5, 10.47, 10.8], [-2.99, 8.98, 10.83], [-3.0, 8.97, 12.94], [-1.5, 10.48, 12.9], [-1.51, 10.48, 15.01], [-3.0, 8.98, 15.08], [-2.98, 8.98, 17.19], [-1.51, 10.47, 17.07], [-4.49, 7.48, 6.72], [-5.98, 5.99, 6.54], [2.99, 5.98, 8.72], [-4.49, 7.48, 8.7], [-4.49, 7.48, 10.8], [-2.99, 11.97, 10.83], [-5.98, 5.98, 12.94], [-4.49, 7.48, 12.92], [-4.5, 7.49, 15.03], [-5.99, 5.99, 15.06], [-5.97, 5.98, 17.13], [-4.52, 7.51, 17.21], [1.5, 4.49, 6.72], [0.0, 2.99, 6.54], [-0.0, 2.99, 8.72], [1.5, 4.49, 8.7], [1.49, 4.49, 10.8], [-0.0, 2.99, 10.83], [0.01, 3.0, 12.95], [1.49, 4.49, 12.92], [1.5, 4.5, 15.04], [-0.01, 3.0, 15.05], [-0.02, 2.99, 17.1], [1.52, 4.48, 17.16], [1.5, 7.48, 6.72], [0.0, 5.99, 6.54], [-0.0, 5.98, 8.72], [1.5, 7.48, 8.7], [1.49, 7.48, 10.8], [-0.0, 5.98, 10.83], [-0.01, 5.98, 12.94], [1.49, 7.48, 12.9], [1.48, 7.48, 15.02], [-0.01, 5.99, 15.09], [0.0, 5.96, 17.19], [-1.5, 1.53, 17.04], [-4.91, 7.3, 29.38], [-0.4, 7.3, 29.36], [-1.12, 2.07, 29.53], [-2.69, 6.52, 29.01], [-3.9, 8.65, 27.86], [-0.95, 4.01, 27.28], [-0.17, 1.81, 27.11], [-1.68, 7.82, 27.13], [-2.18, 2.74, 25.61], [-3.71, 8.73, 25.55], [-2.88, 6.53, 25.5], [0.05, 1.88, 24.83], [-1.2, 4.09, 23.97], [-2.73, 8.43, 23.26], [-1.93, 6.22, 23.21], [1.06, 3.25, 23.17], [-4.02, 7.11, 21.63], [-1.15, 4.08, 21.69], [-0.21, 1.92, 21.56], [-1.78, 6.27, 20.92], [-3.03, 8.55, 19.98], [-0.1, 3.73, 19.67], [0.77, 1.61, 19.24], [-1.04, 7.49, 19.09], [-3.41, 10.29, 29.38], [-1.9, 4.31, 29.36], [0.38, 5.07, 29.53], [-1.2, 9.51, 29.01], [-5.4, 5.66, 27.86], [0.55, 7.0, 27.28], [1.32, 4.8, 27.11], [-3.18, 4.83, 27.13], [-0.69, 5.73, 25.61], [-5.2, 5.74, 25.55], [-1.39, 9.52, 25.5], [1.55, 4.87, 24.83], [0.31, 7.1, 23.96], [-4.22, 5.39, 23.32], [-0.42, 9.2, 23.12], [2.56, 6.2, 23.17], [-2.47, 10.2, 21.6], [0.47, 7.22, 21.66], [1.27, 4.99, 21.52], [-0.33, 9.24, 20.65], [-4.44, 5.49, 19.84], [1.32, 6.85, 19.45], [2.02, 4.6, 19.16], [-2.1, 4.75, 19.16]], "largest_force_eV_per_A": 0.041}, "run_times": ["structure search with the learned potential PET-MAD and D3 (120 atoms): 160 s on 16 vCPUs (AMD EPYC).", "r²SCAN+rVV10 relaxation of a slab in our DFT code, 5 runs (48 to 120 atoms): 63 to 350 s each on 16 vCPUs (AMD EPYC).", "r²SCAN+rVV10 single point of a slab in our DFT code, 5 runs (48 to 120 atoms): 63 to 360 s each on 16 vCPUs (AMD EPYC, Intel Xeon)."]}